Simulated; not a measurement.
{"formula": "Mg2Ir2PdZn5", "space_group": "P4/mbm", "property": "relaxed structure and formation energy", "method": {"name": "r²SCAN", "program": "our DFT code", "known_error": "On alloys and other crystals with few anions or none in our tests, it missed measured formation enthalpies by 0.05 eV per atom and volumes by 1.5% on average. Its competing phases and elements may have used any of our builds. Put on one zero, their energies agreed within 0.13 meV per atom in nine of ten, but about one magnetic run in fifty ended in another state."}, "notes": ["A learned potential took the relaxation's first steps, and DFT finished it. No distortion of lower symmetry was looked for, except any that an order of spins or orbitals brings, so the crystal may be unstable against one.", "The values with spin–orbit coupling rest on a further run, with no atom moved. All the others leave it out. In our tests on six compounds, our DFT code and VASP differed by 0.01 eV per atom on average in the coupling's effect on the formation energy.", "The hull is built from a list of measured and predicted phases of these elements, in the same method. Most of those were relaxed by a learned potential and then loosely by DFT, which in a few left the potential's cell as it was.", "In our tests the cohesive energies of 22 transition metals missed by 0.4 eV per atom on average, and a compound carries its elements' errors in proportion.", "The states at the Fermi level are averaged over about 0.1 eV.", "A label such as Zn1 counts that element's sites, in the structure's order.", "Our list of phases has no other structure of this formula, so none was compared."], "structure": {"cell": {"a": 8.951, "c": 3.906}, "sites": [["Mg", "4g", 0.1698, 0.6698, 0], ["Ir", "4g", 0.3739, 0.8739, 0], ["Pd", "2a", 0, 0, 0], ["Zn", "2c", 0, 0.5, 0.5], ["Zn", "8j", 0.0712, 0.1971, 0.5]], "relaxed_in": "r²SCAN", "before_relaxation": {"source": "a calculated one from the Alexandria database", "space_group": "P4/mbm", "cell": {"a": 9.039, "c": 3.961}, "sites": [["Mg", "4g", 0.1709, 0.6709, 0], ["Ir", "4g", 0.3753, 0.8753, 0], ["Pd", "2a", 0, 0, 0], ["Zn", "2c", 0, 0.5, 0.5], ["Zn", "8j", 0.0716, 0.1975, 0.5]]}}, "values": {"formation_energy_eV_per_atom": -0.33, "energy_above_hull_meV_per_atom": 85, "cohesive_energy_eV_per_atom": 3.24, "band_gap_eV": 0.0, "states_at_fermi_level_per_eV_per_atom": 0.39, "unenhanced_sommerfeld_coefficient_mJ_per_K2_per_mol_of_atoms": 0.93, "density_g_per_cm3": 9.19, "volume_Å3_per_atom": 15.65, "magnetic_order": "none", "formation_energy_with_spin_orbit_eV_per_atom": -0.319, "band_gap_with_spin_orbit_eV": 0.0, "states_at_fermi_level_with_spin_orbit_per_eV_per_atom": 0.39, "dimensions_of_bonding": 3, "is_polar": false, "nearest_neighbours_Å": {"Ir–Zn": 2.52, "Mg–Ir": 2.58, "Pd–Zn": 2.71}, "neighbours": {"Mg": "3 Ir (1 at 2.58 and 2 at 2.68 Å), 10 Zn (2 at 2.90, 4 at 3.04 and 4 at 3.14 Å) and 2 Pd at 3.32 Å", "Ir": "6 Zn (2 at 2.52 and 4 at 2.56 Å) and 3 Mg (1 at 2.58 and 2 at 2.68 Å)", "Pd": "8 Zn at 2.71 Å and 4 Mg at 3.32 Å", "Zn1": "4 Ir at 2.52 Å, 4 Zn at 2.79 Å and 4 Mg at 2.90 Å", "Zn2": "2 Ir at 2.56 Å, 4 Zn (2 at 2.65, 1 at 2.79 and 1 at 2.93 Å), 2 Pd at 2.71 Å and 4 Mg (2 at 3.04 and 2 at 3.14 Å)"}, "shortest_distances_of_other_pairs_Å": {"Ir–Ir": 3.19, "Ir–Pd": 3.53, "Mg–Mg": 3.91, "Pd–Pd": 3.91}, "lowest_mixture_of_other_formulas": [{"formula": "Ir4Zn9", "space_group": "I4/mmm", "share_of_atoms": 0.35, "formation_energy_eV_per_atom": -0.305, "structure_is_from": "our own calculations"}, {"formula": "Mg2IrZn3", "space_group": "R-3m", "share_of_atoms": 0.346, "formation_energy_eV_per_atom": -0.386, "structure_is_from": "Alexandria"}, {"formula": "MgPd2Zn", "space_group": "P4/mmm", "share_of_atoms": 0.2, "formation_energy_eV_per_atom": -0.67, "structure_is_from": "OQMD"}, {"formula": "MgIrZn", "space_group": "Imma", "share_of_atoms": 0.104, "formation_energy_eV_per_atom": -0.384, "structure_is_by_analogy": true}], "energy_above_that_mixture_meV_per_atom": 85}, "notes_on_the_results": {"notes": ["The formation energy is relative to hcp Mg, fcc Ir, fcc Pd (ferromagnetic in r²SCAN, unlike the real metal; the moments lower that metal by about 10 meV per Pd atom) and hcp Zn.", "No lower state came from starting with parallel or opposed spins."]}, "run_times": {"relaxation_and_ground_state": ["The learned potential PET-MAD, first guess at the structure, which DFT may not use (20 atoms): 17 s on 4 vCPUs (AMD EPYC).", "Our DFT code, r²SCAN single point, 5 runs (20 atoms): from 19 s (108 k-points, light settings) to 67 s (108 k-points, spin-polarised, light settings) on 4 vCPUs (Intel Xeon), summing to 3.6 min.", "Our DFT code, r²SCAN single point, 6 runs: from 14 s (20 atoms, 108 k-points, spin-polarised, light settings) to 40 s (40 atoms, 54 k-points, spin-polarised, light settings) on 16 vCPUs (Intel Xeon), summing to 2.8 min.", "Our DFT code, r²SCAN relaxation, 2 runs (20 atoms): 13 s (112 k-points, 5 steps) and 30 s (288 k-points, 4 steps) on 16 vCPUs (Intel Xeon).", "Our DFT code, r²SCAN single point with band energies (20 atoms, 160 k-points, bands at 93 k-points): 20 s on 16 vCPUs (Intel Xeon).", "Our DFT code, r²SCAN single point with density of states (20 atoms, 64 k-points, 512-point k-mesh for the density of states): 18 s on 16 vCPUs (Intel Xeon).", "Our DFT code, r²SCAN+SOC single point with density of states (20 atoms, 64 k-points, 512-point k-mesh for the density of states): 47 s on 16 vCPUs (AMD EPYC).", "Together these used 95 vCPU-minutes."]}}